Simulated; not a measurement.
{"formula": "BiTiRuO6", "space_group": "P312", "property": "piezoelectric response", "method": {"name": "r²SCAN, from the Berry phases and stresses of strained cells, the Born charges and the vibrations at Γ, at 0 K, with those charges from Berry phases, and with the electronic permittivity in HSE06, in its magnetic order and averaged over that order's domains", "program": "dft", "known_error": "In our tests of r²SCAN on three crystals like wurtzite, d₃₃ was 2 to 20% from the measured one, and a soft crystal's coefficients, or those whose electrons' and atoms' parts largely cancel, can be much further off; none of those tests was on a magnet."}, "notes": ["Perturbation theory here doesn't take r²SCAN with spin, so the electronic permittivity, on which k² and g rest in part, is HSE06's. In our tests HSE06's electronic permittivity was 5% below the measured one in MnO, and 7 to 25% below PBEsol+U's in four oxides.", "The coefficients are the independent ones of one structural domain, in Voigt's notation, with x along a and y in the plane of a and b. e is for a held strain, and d for a free crystal. Both change sign in the inverted crystal.", "The values leave out spin–orbit coupling.", "The remaining notes are on the crystal's structure and ground state.", "With spin–orbit coupling a gap in r²SCAN is usually too narrow, so it needn't be nearer the real one than the gap without.", "The magnetic orders were compared without spin–orbit coupling, which is strong on Ru, and can change which is lowest.", "r²SCAN can choose the wrong magnetic order, or give one to a crystal that really has none."], "caution": "The crystal's structure or ground state is in some doubt; see the notes after the results.", "values": {"largest_longitudinal_e_C_per_m2": 0.74, "largest_longitudinal_d_pC_per_N": 6.7, "largest_shear_d_pC_per_N": 15.5, "size_of_hydrostatic_d_pC_per_N": 0.0, "largest_longitudinal_g_mV_m_per_N": 14.3, "largest_thickness_coupling_k2_percent": 0.4, "largest_shear_thickness_coupling_k2_percent": 2.5, "largest_clamped_film_e31f_C_per_m2": 1.43, "largest_harvesting_figure_GPa": 4.5, "e_C_per_m2": {"e14": -0.57, "e22": 0.74}, "d_pC_per_N": {"d14": -11.6, "d22": 6.7}, "elastic_constants_GPa": {"C11": 274, "C12": 125, "C13": 105, "C33": 169, "C44": 74.3, "C15": 21.4}}, "structure": {"cell": {"a": 5.147, "c": 4.957}, "sites": [["Bi", "1a", 0, 0, 0], ["Ti", "1d", "1/3", "2/3", 0.5], ["Ru", "1f", "2/3", "1/3", 0.5], ["O", "6l", 0.3692, 0.0012, 0.2837]], "relaxed_in": "r²SCAN", "starting_structure": "a calculated one, made by putting other elements into a structure from the Materials Project or the Crystallography Open Database and relaxing it with the learned potential PET-OMat"}, "ground_state": {"method": "r²SCAN", "program": "dft", "energy_above_hull_meV_per_atom": 0, "magnetic_order": "antiferromagnetic"}, "notes_on_the_results": {"notes": ["The longitudinal e is largest in size along the lattice's [1 −1 0], at +0.74 C/m². Of that, +0.04 comes from the electrons with the atoms held, and +0.70 from the atoms' shifts.", "A plate's most nearly longitudinal thickness vibration has a coupling k² of up to 0.4%, with the plate's normal along the lattice's [1 −1 0]. Along it, the static permittivity with the cell held is 50.8, and the stiffness against stretching is 274 GPa. A shear thickness vibration's k² is up to 2.5%, with the normal along (x, y, z) = (0.92, 0.00, 0.39). Its motion is along (x, y, z) = (0.00, 1.00, 0.00), with an e of 0.84 C/m² in size and a stiffness at zero field of 58.9 GPa. The static permittivity along that normal is 52.9.", "In a film that its substrate holds in the plane, the transverse coefficient e₃₁,f, which is the charge on its faces for a stretch in the plane, is up to 1.43 C/m² in size, with the film's normal along the lattice's [1 −1 0]. With that normal, e₃₁,f is −1.43 C/m² for a stretch along (x, y, z) = (0.44, 0.76, 0.48), against +0.06 for one across that. Of the −1.43, +0.08 comes from the electrons with the atoms held, and −1.51 from the atoms' shifts. The harvesting figure e₃₁,f²/ε is up to 4.5 GPa, with the normal along the lattice's [1 −1 0], where the film's relative permittivity is 51.1.", "In size, the largest longitudinal d is 6.7 pC/N, along the lattice's [1 −1 0]. The largest voltage coefficient g of a plate with electrodes on its faces, which is d over the free crystal's permittivity, both along its normal, is 14.3 mV m/N, along the lattice's [1 −1 0]. The largest shear coefficient of any cut is 15.5 pC/N in size, with the field along (x, y, z) = (0.94, 0.00, 0.35), and the shear in a plane that contains the field. The crystal isn't polar, so an equal pressure on all sides gives no polarisation.", "For comparison, the crystal was relaxed again and calculated wholly in PBEsol, with a U of 3.5 eV on Ru. Its volume there is 1.0% smaller. Its gap on the k-mesh is then 0.52 eV. That gives a largest longitudinal e of 0.62 C/m² and d of 5.9 pC/N. That relaxation, and any run in PBEsol with phonons or Berry phases, count in this record's times, but not in its values.", "The remaining notes are on the crystal's structure and ground state.", "Without a U, the gap in r²SCAN of a compound with moments on an open d shell can be several times too narrow."]}, "run_times": {"this_property": ["r²SCAN finite-difference Γ-point phonons with their ground state (18 atoms, 180 k-points, spin-polarised): 10 min on 16 vCPUs (AMD EPYC).", "r²SCAN single point with Berry-phase polarisation, 37 runs (18 atoms, spin-polarised): from 19 s to 73 s (both of those: 252 k-points) on 16 vCPUs, summing to 31 min.", "HSE06 single point (18 atoms, 36 k-points, spin-polarised): 41 s on 16 vCPUs (AMD EPYC).", "HSE06 DFPT permittivity and Born charges with their ground state (18 atoms, 36 k-points, further k-points of its own for the field's response, spin-polarised): 12 min on 32 vCPUs (AMD EPYC).", "PBEsol+U single point (18 atoms, 45 k-points, spin-polarised): 23 s on 4 vCPUs (AMD EPYC).", "PBEsol+U single point, 2 runs (18 atoms, spin-polarised): 19 s (192 k-points) and 27 s (180 k-points) on 16 vCPUs (AMD EPYC).", "PBEsol+U relaxation (18 atoms, 96 k-points, spin-polarised, 5 steps): 15 s on 16 vCPUs (AMD EPYC).", "PBEsol+U single point with band energies, 2 runs (18 atoms, 180 k-points, spin-polarised): 28 s (bands at 32 k-points) and 37 s (bands at 184 k-points) on 16 vCPUs (AMD EPYC).", "PBEsol+U DFPT Γ-point phonons, permittivity and Born charges with their ground state (18 atoms, 180 k-points, further k-points of its own for the field's response, spin-polarised): 6.9 min on 16 vCPUs (AMD EPYC).", "PBEsol+U single point with Berry-phase polarisation, 9 runs (18 atoms, 441 k-points, spin-polarised): 39 to 95 s each on 16 vCPUs (AMD EPYC), summing to 8.9 min.", "Together these used 23 vCPU-hours."]}}